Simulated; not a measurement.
{"property": "core-level binding energies and their shifts (XPS)", "surface": "bare β-Si₃N₄(0001)", "species": "SiMe2(NMe2)2 (bis(dimethylamino)dimethylsilane), adsorbed whole. 2 of its N are each bonded to 1 Si of the surface; its Si is bonded to 1 N of the surface.", "structure_from": "r²SCAN+rVV10 in our DFT code relaxed it, after a search with a learned potential. It's the lowest structure found in which the adsorbate stays whole, but the search also met a lower product of a reaction. In that functional it lies at -3.59 eV from the clean slab and the free adsorbate.", "series": ["Core levels after adsorption of SiMe2(NMe2)2 on β-Si₃N₄(0001), changing how the surface is ended"], "slab": "The slab was cut from the bulk crystal, with five atomic planes. Its lowest layers are held at the bulk's places, and their cut bonds are capped with H. Its top was annealed with the learned potential PET-MAD-S 1.6, and r²SCAN+rVV10 then chose among several forms. Here its cell has 46 Si, 62 N, 36 H and 6 C in all, on 1.50 nm², which makes 0.67 of the added species per nm². This is the cleaved face, whose threefold Si and twofold N atoms have states in the gap. The crystal's own narrow channels run straight through the slab, to its held back. The clean face is metastable, as a rearranged form of a slab of 123 atoms lies about 1.5 eV lower in r²SCAN+rVV10.", "definition": "A binding energy is the energy that takes one electron out of that atom's core shell, with the other electrons relaxed and the nuclei held, as in the main line of an X-ray photoelectron spectrum (XPS). It counts from the clean face's vacuum level, with the substrate's own lines held where they are on the clean face, as spectra are aligned in practice. A measured spectrum counts from the sample's Fermi level, and so lies several eV lower, so it's the distances between the lines here, the substrate's included, that compare with one. A shift is this line less the other, so that a positive one is a higher binding energy. Its initial-state part is the change in the depth of the shell's Kohn–Sham level without a hole, and its final-state part is the rest, which is negative where the hole is better screened. Satellites, multiplets and vibrations are left out.", "method": "Plane-wave PAW DFT in VASP 6.6.1, in r²SCAN, HSE06 and PBEsol, all on that one structure, with a cutoff of 450 eV, real-space projectors, Gaussian smearing of 0.05 eV, the Γ point, and the Coulomb kernel cut off across the vacuum. The PAW files are Si_GW, N_GW, H and C. Each energy is the difference of two self-consistent total energies, with and without the hole (ΔSCF). The hole is spherical and has no spin, and the rest of the core is frozen. The runs have no spin. The electron leaves the slab. Our own classical correction turns the thin slab, with a hole in every cell, into a thick solid with one hole. It treats the hole as a charge in a layered dielectric (after Komsa and Pasquarello, Phys. Rev. Lett. 110, 095505, 2013), whose permittivity is the slab's own answer to a field in r²SCAN. With a hole the bands' fillings are held, with few or no empty bands, so VASP's warnings of too few bands and of their order are expected. The energy is minimised until a step gains under 3 meV, or for at most 16 steps (twice, if those still gain over 30), in PBEsol from the ground state's orbitals, and then in each other functional from the last one's. That aims at the state which grows out of the ground state, though where the hole pulls an empty level down, electrons can drift into it. Charges are Bader's, from critic2, and count the hole's own. They're only a rough guide to a shift, since a hole makes its atom's basin swell, and the border between two atoms of one element moves easily. So a species' gain of Bader electrons overstates what the hole draws from the slab, most of all where its atom is bonded to the surface. A bond here is a distance within about 0.4 Å of the sum of two covalent radii.", "scale": "The calculation gives only differences, so each functional is made to match one measured line of each element, which no shift depends on: Si 2p3/2 at 107.1 eV in SiH4 gas (our estimate from the 107.3 eV that Ozaki et al., 2016 give for Si 2p, which we take for the doublet's centre); N 1s at 405.52 eV in NH3 gas (as given by Jana and Herbert, 2023); C 1s at 290.84 eV in CH4 gas (as given by Wang and Chong, 2025).", "known_errors": "Our lab check was on OH, water and small molecules on oxides, half of them on TiO₂. r²SCAN missed 14 measured shifts between two lines of one element in one sample by 0.30 eV on average, or 11% of their mean size (HSE06 by 0.31 eV and PBEsol by 0.29 eV), and by 1.1 at most, and had the right sign in 14 of the 14 of 0.2 eV or more. It missed 4 distances between lines of unlike elements by 0.34 eV on average, or 0.16% (HSE06 by 0.26 eV and PBEsol by 0.53 eV), and by 0.5 at most. That met our own marks. It had no case like this one, with such a species on this sort of substrate, so these values' errors may be larger. On the molecules by which we chose the PAW files, r²SCAN's shifts differed on average from those of all-electron PySCF, whose whole core relaxes, by 0.18 eV for Si (7%; 6 molecules; 0.11 eV in the final-state part alone), 0.04 eV for N (1%; 8 molecules; 0.02 eV in the final-state part alone) and 0.05 eV for C (1%; 10 molecules; 0.03 eV in the final-state part alone). In tests on a few insulators and semiconductors, a line moved by 0.03 eV on average and 0.16 at most with the holes twice as far apart, at the same coverage (21 holes, in PBEsol); by 0.03 eV on average and 0.10 at most with a thicker slab (9 holes, in PBEsol); by 0.01 eV on average and 0.08 at most with a finer k-mesh (15 holes, in PBEsol); by 0.03 eV on average and 0.13 at most with a cutoff of 600 eV and exact projectors (9 holes, in r²SCAN). Between our thin slabs of one compound, the distance of the substrate's own lines from each other varies by up to about 0.4 eV (0.7 in SrTiO₃). No shift of a surface species from a free molecule was checked against measurements, and such a one also has the error of the face's vacuum level. The lines are for this coverage, and include the field of the species in the other cells. In three PBEsol tests outside metals, a quarter of the coverage moved a line by 0.14 to 0.37 eV, or 14 to 27% of the species' change to the vacuum level. A line also depends on its structure: bonds 0.02 Å shorter moved one molecule's Hf 4f by 0.22 eV.", "substrate": {"about": "Its own lines are of a hole on one atom near the clean slab's middle, which is only 3 Å under its outermost atoms, moved by their initial-state shifts to the mean of that element's atoms there.", "binding_energy_eV": {"Si 2p3/2": {"r²SCAN": 106.81, "HSE06": 106.81, "PBEsol": 106.73}, "N 1s": {"r²SCAN": 402.64, "HSE06": 402.66, "PBEsol": 402.81}}, "standard_deviation_of_those_atoms'_levels_in_r²SCAN_eV": {"Si": 0.15, "N": 0.25}, "electronic_permittivity_in_the_slab's_middle_in_r²SCAN": 4.3, "change_of_the_vacuum_level_from_the_clean_face's_in_r²SCAN_eV": -1.43}, "lines": [{"line": "Si 2p3/2", "atom": "Si1", "which_is": "Si in SiMe2(NMe2)2, bonded to 2 C and 2 N, and to N of the surface", "atoms_like_it_with_itself": 1, "bond_lengths_ang": {"C": [1.87, 1.89], "N": [1.91, 1.95], "surface N": [2.16]}, "height_over_the_clean_face's_outermost_heavy_atom_ang": 2.1, "binding_energy_eV": {"r²SCAN": 107.79, "HSE06": 107.89, "PBEsol": 107.69}, "shifts": [{"from": "the substrate's own line", "eV": {"r²SCAN": 0.98, "HSE06": 1.07, "PBEsol": 0.96}, "initial-state_part_in_r²SCAN_eV": 1.0, "final-state_part_in_r²SCAN_eV": -0.02}, {"from": "free SiMe2(NMe2)2's Si bonded to 2 N and 2 C", "eV": {"r²SCAN": 1.85, "HSE06": 1.91, "PBEsol": 1.78}, "initial-state_part_in_r²SCAN_eV": 3.23, "final-state_part_in_r²SCAN_eV": -1.38}], "in_r²SCAN": {"bader_charge_without_and_with_the_hole_e": [2.85, 2.04], "species'_gain_of_bader_electrons_with_the_hole": 0.32, "correction_for_the_hole's_images_already_included_eV": 2.23}}, {"line": "N 1s", "atom": "N2", "which_is": "N in SiMe2(NMe2)2, bonded to 2 C and Si, and to Si of the surface", "atoms_like_it_with_itself": 2, "bond_lengths_ang": {"C": [1.5, 1.51], "Si": [1.91], "surface Si": [1.92]}, "height_over_the_clean_face's_outermost_heavy_atom_ang": 1.5, "binding_energy_eV": {"r²SCAN": 405.75, "HSE06": 405.83, "PBEsol": 405.87}, "shifts": [{"from": "the substrate's own line", "eV": {"r²SCAN": 3.12, "HSE06": 3.17, "PBEsol": 3.06}, "initial-state_part_in_r²SCAN_eV": 2.93, "final-state_part_in_r²SCAN_eV": 0.19}, {"from": "free SiMe2(NMe2)2's N bonded to 2 C and Si", "eV": {"r²SCAN": 2.1, "HSE06": 2.15, "PBEsol": 2.06}, "initial-state_part_in_r²SCAN_eV": 3.66, "final-state_part_in_r²SCAN_eV": -1.56}], "in_r²SCAN": {"bader_charge_without_and_with_the_hole_e": [-1.6, -1.38], "species'_gain_of_bader_electrons_with_the_hole": 0.2, "correction_for_the_hole's_images_already_included_eV": 2.16}}, {"line": "C 1s", "atom": "C3", "which_is": "C in SiMe2(NMe2)2, bonded to 3 H and N", "atoms_like_it_with_itself": 4, "bond_lengths_ang": {"H": [1.09, 1.09, 1.09], "N": [1.5]}, "height_over_the_clean_face's_outermost_heavy_atom_ang": 1.9, "binding_energy_eV": {"r²SCAN": 291.22, "HSE06": 291.25, "PBEsol": 291.18}, "shifts": [{"from": "free SiMe2(NMe2)2's C bonded to 3 H and N", "eV": {"r²SCAN": 0.18, "HSE06": 0.2, "PBEsol": 0.16}, "initial-state_part_in_r²SCAN_eV": 1.47, "final-state_part_in_r²SCAN_eV": -1.29}], "in_r²SCAN": {"bader_charge_without_and_with_the_hole_e": [0.16, -0.84], "species'_gain_of_bader_electrons_with_the_hole": 0.17, "range_of_the_like_atoms'_initial-state_shifts_from_this_one_eV": [-0.28, 0.37], "correction_for_the_hole's_images_already_included_eV": 2.19}}, {"line": "C 1s", "atom": "C4", "which_is": "C in SiMe2(NMe2)2, bonded to 3 H and Si", "atoms_like_it_with_itself": 2, "bond_lengths_ang": {"H": [1.09, 1.09, 1.09], "Si": [1.89]}, "height_over_the_clean_face's_outermost_heavy_atom_ang": 3.9, "binding_energy_eV": {"r²SCAN": 290.32, "HSE06": 290.34, "PBEsol": 290.35}, "shifts": [{"from": "free SiMe2(NMe2)2's C bonded to 3 H and Si", "eV": {"r²SCAN": 0.74, "HSE06": 0.74, "PBEsol": 0.72}, "initial-state_part_in_r²SCAN_eV": 1.75, "final-state_part_in_r²SCAN_eV": -1.01}], "in_r²SCAN": {"bader_charge_without_and_with_the_hole_e": [-0.7, -1.38], "species'_gain_of_bader_electrons_with_the_hole": 0.16, "range_of_the_like_atoms'_initial-state_shifts_from_this_one_eV": [0.0, 0.09], "correction_for_the_hole's_images_already_included_eV": 2.43}}, {"line": "Si 2p3/2", "atom": "Si5", "which_is": "surface Si bonded to 3 N, and to N of the species", "atoms_like_it_with_itself": 2, "bond_lengths_ang": {"N": [1.63, 1.74, 1.81], "species N": [1.92]}, "height_over_the_clean_face's_outermost_heavy_atom_ang": -0.3, "binding_energy_eV": {"r²SCAN": 106.89, "HSE06": 106.94, "PBEsol": 106.81}, "shifts": [{"from": "the substrate's own line", "eV": {"r²SCAN": 0.08, "HSE06": 0.13, "PBEsol": 0.08}, "initial-state_part_in_r²SCAN_eV": 0.13, "final-state_part_in_r²SCAN_eV": -0.05}], "in_r²SCAN": {"bader_charge_without_and_with_the_hole_e": [3.02, 2.87], "correction_for_the_hole's_images_already_included_eV": 1.98}}, {"line": "N 1s", "atom": "N6", "which_is": "surface N bonded to 3 Si, and to Si of the species", "atoms_like_it_with_itself": 1, "bond_lengths_ang": {"Si": [1.72, 1.81, 1.82], "species Si": [2.16]}, "height_over_the_clean_face's_outermost_heavy_atom_ang": 0.0, "binding_energy_eV": {"r²SCAN": 403.53, "HSE06": 403.57, "PBEsol": 403.65}, "shifts": [{"from": "the substrate's own line", "eV": {"r²SCAN": 0.89, "HSE06": 0.91, "PBEsol": 0.84}, "initial-state_part_in_r²SCAN_eV": 1.0, "final-state_part_in_r²SCAN_eV": -0.11}], "in_r²SCAN": {"bader_charge_without_and_with_the_hole_e": [-2.32, -1.77], "correction_for_the_hole's_images_already_included_eV": 2.0}}], "agreement_of_the_functionals": {"shifts_whose_sign_they_agree_on": 7, "shifts_whose_sign_they_disagree_on": 0, "other_shifts_within_0.1_eV_of_zero_in_one_or_more": 1, "their_mean_span": "0.08 eV, or 6% of the shifts' mean size"}, "clean_face's_top_atoms'_binding_energies_in_r²SCAN_eV": ["N bonded to 3 Si, 0.0 Å deep: 404.16", "Si bonded to 3 N, 0.5 Å deep: 107.24", "N bonded to 2 Si, 0.2 Å deep: 401.74", "Si bonded to 4 N, 1.6 Å deep: 106.64", "N bonded to 3 Si, 1.7 Å deep: 402.12", "N bonded to 3 Si, 1.7 Å deep: 402.98"], "structure": {"about": "In Å, with z along the outward normal. The atoms with lines are numbered, and the rest of the species and the slab's nearest atoms follow.", "cell_ang": [[13.158, 0.0, 0.0], [-6.579, 11.395, 0.0], [0.0, 0.0, 22.0]], "atoms": ["Si1 0.00 0.00 0.00", "N2 -1.28 1.30 -0.57", "C3 1.17 -2.53 -0.16", "C4 -0.57 -0.28 1.78", "Si5 -0.64 1.60 -2.35", "N6 0.35 0.10 -2.13", "C 1.69 0.75 0.27", "H 1.85 1.05 1.31", "H 2.49 0.05 0.01", "H 1.82 1.65 -0.35", "H 0.17 -0.92 2.27", "H -1.55 -0.73 1.94", "H -0.54 0.67 2.32", "N -0.11 -1.86 -0.56", "C -1.21 -2.66 0.07", "H 1.09 -3.58 -0.42", "H 2.01 -2.10 -0.71", "H 1.30 -2.42 0.92", "H -1.27 -3.61 -0.46", "H -2.16 -2.14 -0.04", "H -0.97 -2.83 1.11", "C -1.13 2.58 0.21", "C -2.67 0.80 -0.27", "H -0.12 2.96 0.10", "H -1.38 2.39 1.25", "H -1.82 3.31 -0.21", "H -2.86 -0.10 -0.85", "H -3.38 1.57 -0.57", "H -2.74 0.62 0.80", "N 0.28 2.94 -2.33", "Si 1.99 0.11 -2.65", "N -1.63 1.45 -3.77", "Si -0.48 -1.50 -2.37", "N 2.87 -1.21 -2.36", "N -3.83 2.54 -2.35", "N -2.10 -1.37 -2.37", "N 0.34 -4.68 -2.32", "Si -0.70 1.52 -5.24", "Si 0.81 3.69 -3.71", "N 0.17 -2.27 -3.77", "N 2.46 1.17 -3.85", "Si -3.35 1.70 -3.74", "N 0.34 0.11 -5.22", "Si -3.01 -1.26 -3.74", "N -4.06 0.12 -3.76", "Si 3.25 -2.09 -3.74", "Si -0.49 -6.02 -2.58", "N 0.30 2.93 -5.25", "Si 0.83 -3.87 -3.73", "Si -4.60 3.91 -2.60", "N 4.46 2.49 -2.31", "N -3.75 -5.07 -2.31", "N 2.55 -3.67 -3.74"]}, "run_times": ["the ground state of a slab in VASP, in PBEsol and then r²SCAN and then HSE06, with its answer to a field (150 atoms): 1,343 s on 16 vCPUs (Intel Xeon).", "a core hole of a slab in VASP, in PBEsol and then r²SCAN and then HSE06, 6 runs (150 atoms): 708 to 1,213 s each on 16 vCPUs (AMD EPYC, Intel Xeon)."]}